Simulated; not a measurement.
{"formula": "RhPt6Au", "space_group": "C2/m", "property": "Bader charges", "method": {"name": "r²SCAN, with Bader's analysis of the density", "program": "our DFT code", "known_error": "In our tests on over 100 crystals, our DFT code's and VASP's mean charges of an element differed by 0.01 e in the median, and by about 0.3 e at most, in perchlorates, where our DFT code's match a calculation with all the electrons."}, "notes": ["A Bader charge is not an oxidation state: in a salt it's usually smaller, and in an alloy it also counts how the atoms share the space.", "Our own script averages the atoms' charges, and gives any maximum of the density on a bond between two like atoms of a non-metal or metalloid to those atoms.", "Electrons between the atoms, as in an electride, count as an atom's unless the density has a maximum there.", "The values leave out spin–orbit coupling.", "The remaining notes are on the crystal's structure and ground state.", "The magnetic orders were compared without spin–orbit coupling, which is strong on Rh, and can change which is lowest.", "r²SCAN can give a metal moments that are too large, or that the real one lacks, and can choose the wrong order."], "structure": {"cell": {"a": 8.846, "b": 3.925, "c": 7.952, "beta": 116.63}, "sites": [["Rh", "2a", 0, 0, 0], ["Pt", "4i", 0.2475, 0, 0.3708], ["Pt", "4i", 0.25, 0, 0.8779], ["Pt", "4i", 0.4991, 0, 0.7575], ["Au", "2c", 0, 0, 0.5]], "relaxed_in": "r²SCAN", "starting_structure": "a calculated one from the Alexandria database"}, "values": {"mean_charges_e": {"Rh": 0.33, "Pt": -0.06, "Au": 0.03}, "mean_basin_volumes_Å3": {"Rh": 13.4, "Pt": 15.7, "Au": 15.6}}, "ground_state": {"method": "r²SCAN", "program": "our DFT code", "energy_above_hull_meV_per_atom": 38, "magnetic_order": "ferromagnetic"}, "run_times": {"this_property": ["Our DFT code, r²SCAN single point with Bader charges (8 atoms, 810 k-points, spin-polarised): 2.4 min on 16 vCPUs (Intel Xeon)."]}}